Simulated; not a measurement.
{"formula": "SrPt2B", "space_group": "P6_222", "property": "Bader charges", "method": {"name": "r²SCAN, with Bader's analysis of the density", "program": "our DFT code", "known_error": "In our tests on over 100 crystals, our DFT code's and VASP's mean charges of an element differed by 0.01 e in the median, and by about 0.3 e at most, in perchlorates, where our DFT code's match a calculation with all the electrons."}, "notes": ["A Bader charge is not an oxidation state: in a salt it's usually smaller, and in an alloy it also counts how the atoms share the space.", "Our own script averages the atoms' charges, and gives any maximum of the density on a bond between two like atoms of a non-metal or metalloid to those atoms.", "Electrons between the atoms, as in an electride, count as an atom's unless the density has a maximum there.", "The values leave out spin–orbit coupling."], "structure": {"cell": {"a": 5.664, "c": 7.528}, "sites": [["Sr", "3c", 0.5, 0, 0], ["Pt", "6i", 0.1477, 0.2954, 0], ["B", "3d", 0.5, 0, 0.5]], "relaxed_in": "r²SCAN", "starting_structure": "a calculated one, made by putting other elements into a structure from the Materials Project or the Crystallography Open Database and relaxing it with the learned potential PET-OMat"}, "values": {"mean_charges_e": {"Sr": 1.4, "Pt": -0.82, "B": 0.23}, "mean_basin_volumes_Å3": {"Sr": 16.3, "Pt": 22.6, "B": 8.2}}, "ground_state": {"method": "r²SCAN", "program": "our DFT code", "energy_above_hull_meV_per_atom": 42, "magnetic_order": "none"}, "run_times": {"this_property": ["Our DFT code, r²SCAN single point with Bader charges (12 atoms, 567 k-points): 34 s on 4 vCPUs (AMD EPYC)."]}}